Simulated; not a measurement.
{"formula": "K4CaUSi4O14", "space_group": "P-4n2", "property": "electric field gradients and quadrupole couplings", "method": {"name": "r²SCAN", "program": "dft", "known_error": "In our tests on 74 crystals, 83 quadrupole couplings of various elements lay typically 10% from the measured ones, and within 25% four times in five, though small ones can be far off."}, "notes": ["The gradients are for atoms at rest. Vzz is the tensor's principal value of largest size. A coupling is the size of eQVzz/h, for the isotope's tabulated quadrupole moment Q (Stone, IAEA, INDC(NDS)-0833, 2021). A site's number counts its element's sites in the structure's order. The gradients are calculated with harder PAW data than usual, which can change the gradients at elements other than U by about a tenth.", "Spin–orbit coupling is left out, which can move the gradients at and beside U. In our tests it moved some heavy elements' by next to nothing, and Bi's in Bi₂Se₃ by over half.", "The remaining notes are on the crystal's structure and ground state.", "Where empty 5f levels set the gap, that in r²SCAN can be far narrower than a hybrid functional's, and we haven't tested it against measurement.", "With spin–orbit coupling a gap in r²SCAN is usually too narrow, so it needn't be nearer the real one than the gap without."], "caution": "Some of these results are doubtful; see the notes after them.", "values": {"sites": {"K1": {"Vzz_1e21_V_per_m2": -0.54, "asymmetry": 0.86, "isotope": "39K", "quadrupole_coupling_size_MHz": 0.783, "highest_NQR_line_MHz": 0.437}, "K2": {"Vzz_1e21_V_per_m2": -1.78, "asymmetry": 0.46, "isotope": "39K", "quadrupole_coupling_size_MHz": 2.6, "highest_NQR_line_MHz": 1.34}, "Ca": {"Vzz_1e21_V_per_m2": 2.11, "asymmetry": 0.0, "isotope": "43Ca", "quadrupole_coupling_size_MHz": 2.08, "highest_NQR_line_MHz": 0.446}, "U": {"Vzz_1e21_V_per_m2": 81.4, "asymmetry": 0.0, "Vzz_axis": "along c (towards a neighbouring O)"}, "Si": {"Vzz_1e21_V_per_m2": -3.88, "asymmetry": 0.53}, "O1": {"Vzz_1e21_V_per_m2": 1.5, "asymmetry": 0.45, "isotope": "17O", "quadrupole_coupling_size_MHz": 0.927, "highest_NQR_line_MHz": 0.268}, "O2": {"Vzz_1e21_V_per_m2": 9.13, "asymmetry": 0.06, "isotope": "17O", "quadrupole_coupling_size_MHz": 5.65, "highest_NQR_line_MHz": 1.7}, "O3": {"Vzz_1e21_V_per_m2": 7.75, "asymmetry": 0.3, "isotope": "17O", "quadrupole_coupling_size_MHz": 4.8, "highest_NQR_line_MHz": 1.41}, "O4": {"Vzz_1e21_V_per_m2": 4.69, "asymmetry": 0.45, "isotope": "17O", "quadrupole_coupling_size_MHz": 2.9, "highest_NQR_line_MHz": 0.838}, "O5": {"Vzz_1e21_V_per_m2": 3.58, "asymmetry": 0.25, "isotope": "17O", "quadrupole_coupling_size_MHz": 2.22, "highest_NQR_line_MHz": 0.657}}}, "structure": {"cell": {"a": 9.398, "c": 8.333}, "sites": [["K", "4f", 0.1559, 0.3441, 0.25], ["K", "4g", 0.2887, 0.7887, 0.25], ["Ca", "2a", 0, 0, 0], ["U", "2b", 0, 0, 0.5], ["Si", "8i", 0.117, 0.6189, 0.5531], ["O", "4e", 0, 0, 0.2786], ["O", "4f", 0.3854, 0.1146, 0.25], ["O", "4h", 0, 0.5, 0.0086], ["O", "8i", 0.0523, 0.77, 0.4932], ["O", "8i", 0.0867, 0.7692, 0.018]], "relaxed_in": "r²SCAN", "starting_structure": "a calculated one from the Materials Project"}, "ground_state": {"method": "r²SCAN", "program": "dft", "energy_above_hull_meV_per_atom": 0, "magnetic_order": "none"}, "notes_on_the_results": {"notes": ["Where the asymmetry is near 1, Vzz's sign and axis say little.", "The remaining notes are on the crystal's structure and ground state.", "The ground state's band edges weren't searched for again with spin–orbit coupling, so its gap with that may be too wide."]}, "run_times": {"this_property": ["r²SCAN single point with electric field gradients (48 atoms, 54 k-points, 800 eV cutoff): 71 s on 16 vCPUs (AMD EPYC)."]}}